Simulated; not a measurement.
{"series": "On fluorinated wurtzite ZnO(10-10), with 11.9 F per nm², a compound of Al hands one Cl to one Zn atom, and leaves with one of the surface's halogen atoms", "what_changes": "the ligands that stay", "about": "These values are gathered from the members' own records, and the series may have further members that aren't given here. A pair of members is compared in the methods that have both. The methods disagree on it if two put it in opposite orders, each by more than any stated margin, and it's otherwise too close to tell if one is within that margin. Signs are counted likewise. A percentage is null where the mean size is within the margin. Agreement between methods doesn't show that they're right.", "quantities": [{"quantity": "the barrier from the lowest earlier minimum on the surface to the saddle, in eV", "methods_and_checks": ["A model of a step in thermal atomic layer etching. Materials and reagents are varied systematically, so this pair needn't be a known or workable etch. A star marks what is bound to the surface. Each gas is the one written molecule, though some would condense or form dimers, as those of Al and Ga do strongly. Plane-wave PAW DFT on slabs in the DFT code, with no zero-point terms. A learned potential proposed the structures, r²SCAN+rVV10 converged them, and any other method is a single point on those. This sort missed our check against the temperatures at which chlorosilanes begin to exchange Cl for F on fluoride powders, which tests only an order. Over 14 cases, the path's highest point over the free reagent in r²SCAN+rVV10 put 16 of 22 like pairs (73%) in the measured order, where the mark was 75% and chance gives 50%. No other reagent or sort of surface was tested. Si(CH₃)₄, which doesn't react, lay above SiCl₄ on 5 of the 5 fluorides that have both values, where the mark was 5 of 6. No single step's measured barrier was found. RPBE has no dispersion term, so can put a state that dispersion binds, as it does a large adsorbed molecule, far too high. The methods' agreement is therefore also counted without it. A search with twice the effort and another seed led DFT to a highest saddle or a product over 0.1 eV lower in 8 of 28 repeated cases (by up to 1.19 eV), and to another sort of outcome in 3. On bare oxides alone, it found a lower one in 4 of 7. "], "members": [{"member": "AlCl(CH₃)₂", "note": "F* + AlCl(CH₃)₂ → Cl* + AlF(CH₃)₂. Al goes to a bridging F of the same Zn atom. The Al–F bond is already made at the path's start, and its forming may have a barrier. In r²SCAN+rVV10 this path's own products lie 1.3 eV above the saddle. It's on the prepared surface, which can rebuild to a lower form.", "r²SCAN+rVV10": 0.02, "HSE06-D3(BJ)": 0.05, "rev-vdW-DF2": 0.04, "RPBE": 0.14}, {"member": "AlCl₂(CH₃)", "note": "F* + AlCl₂(CH₃) → Cl* + AlFCl(CH₃). Al goes to a bridging F of the same Zn atom. The Al–F bond is already made at the path's start, and its forming may have a barrier. In r²SCAN+rVV10 this path's own products lie 1.2 eV above the saddle. It's on the prepared surface, which can rebuild to a lower form.", "r²SCAN+rVV10": 0.03, "HSE06-D3(BJ)": 0.07, "rev-vdW-DF2": 0.06, "RPBE": 0.18, "ωB97M-V": 0.01}, {"member": "AlCl₃", "note": "F* + AlCl₃ → Cl* + AlFCl₂. Al goes to a bridging F that isn't bonded to that Zn atom. The path's last stretch only trades one F for another, and may not be needed. In r²SCAN+rVV10 this path's own products lie 1.2 eV above the saddle. No path was converged up to one of its minima, so a higher saddle may lie there. Other bonds have also changed by the path's end. Another bond has changed by its saddle, so its barrier may be partly another reaction's. It's on the prepared surface, which can rebuild to a lower form. Other bonds changed too, so its value isn't this step's."}], "agreement": {"margin": 0.03, "all methods but RPBE": {"on_each_member's_sign": {"agree": 0, "disagree": 0, "too_close_to_tell": 2}, "on_each_pair's_order": {"agree": 0, "disagree": 0, "too_close_to_tell": 1}}, "all methods": {"on_each_member's_sign": {"agree": 0, "disagree": 0, "too_close_to_tell": 2}, "on_each_pair's_order": {"agree": 0, "disagree": 0, "too_close_to_tell": 1}}, "HSE06-D3(BJ) against r²SCAN+rVV10": {"on_each_member's_sign": {"agree": 0, "disagree": 0, "too_close_to_tell": 2}, "on_each_pair's_order": {"agree": 0, "disagree": 0, "too_close_to_tell": 1}, "mean_difference": 0.035, "mean_absolute_difference_as_percent_of_the_mean_size": null, "mean_absolute_difference_in_changes_between_members_as_percent_of_their_mean_size": null}, "rev-vdW-DF2 against r²SCAN+rVV10": {"on_each_member's_sign": {"agree": 0, "disagree": 0, "too_close_to_tell": 2}, "on_each_pair's_order": {"agree": 0, "disagree": 0, "too_close_to_tell": 1}, "mean_difference": 0.025, "mean_absolute_difference_as_percent_of_the_mean_size": null, "mean_absolute_difference_in_changes_between_members_as_percent_of_their_mean_size": null}, "RPBE against r²SCAN+rVV10": {"on_each_member's_sign": {"agree": 0, "disagree": 0, "too_close_to_tell": 2}, "on_each_pair's_order": {"agree": 0, "disagree": 0, "too_close_to_tell": 1}, "mean_difference": 0.135, "mean_absolute_difference_as_percent_of_the_mean_size": null, "mean_absolute_difference_in_changes_between_members_as_percent_of_their_mean_size": null}}}, {"quantity": "the largest rise on the whole way from the reactants to the products, any desorption included, in eV", "methods_and_checks": ["A model of a step in thermal atomic layer etching. Materials and reagents are varied systematically, so this pair needn't be a known or workable etch. A star marks what is bound to the surface. Each gas is the one written molecule, though some would condense or form dimers, as those of Al and Ga do strongly. Plane-wave PAW DFT on slabs in the DFT code, with no zero-point terms. A learned potential proposed the structures, r²SCAN+rVV10 converged them, and any other method is a single point on those. This sort missed our check against the temperatures at which chlorosilanes begin to exchange Cl for F on fluoride powders, which tests only an order. Over 14 cases, the path's highest point over the free reagent in r²SCAN+rVV10 put 16 of 22 like pairs (73%) in the measured order, where the mark was 75% and chance gives 50%. No other reagent or sort of surface was tested. Si(CH₃)₄, which doesn't react, lay above SiCl₄ on 5 of the 5 fluorides that have both values, where the mark was 5 of 6. No single step's measured barrier was found. RPBE has no dispersion term, so can put a state that dispersion binds, as it does a large adsorbed molecule, far too high. The methods' agreement is therefore also counted without it. A search with twice the effort and another seed led DFT to a highest saddle or a product over 0.1 eV lower in 8 of 28 repeated cases (by up to 1.19 eV), and to another sort of outcome in 3. On bare oxides alone, it found a lower one in 4 of 7. "], "members": [{"member": "AlCl(CH₃)₂", "note": "F* + AlCl(CH₃)₂ → Cl* + AlF(CH₃)₂. Al goes to a bridging F of the same Zn atom. The Al–F bond is already made at the path's start, and its forming may have a barrier. In r²SCAN+rVV10 this path's own products lie 1.3 eV above the saddle. It's on the prepared surface, which can rebuild to a lower form. In r²SCAN+rVV10 it is the leaving molecule's desorption (with any later settling of the surface), after the exchange, from the most strongly bound state that a separate search found, into which no path was calculated. Along the path alone it's 1.74 eV.", "r²SCAN+rVV10": 1.86, "HSE06-D3(BJ)": 1.71, "rev-vdW-DF2": 1.45, "RPBE": 0.48}, {"member": "AlCl₂(CH₃)", "note": "F* + AlCl₂(CH₃) → Cl* + AlFCl(CH₃). Al goes to a bridging F of the same Zn atom. The Al–F bond is already made at the path's start, and its forming may have a barrier. In r²SCAN+rVV10 this path's own products lie 1.2 eV above the saddle. It's on the prepared surface, which can rebuild to a lower form. In r²SCAN+rVV10 it is the leaving molecule's desorption (with any later settling of the surface), after the exchange, from the most strongly bound state that was found, into which no path was calculated. Along the path alone it's 1.80 eV.", "r²SCAN+rVV10": 2.03, "HSE06-D3(BJ)": 1.86, "rev-vdW-DF2": 1.54, "RPBE": 0.45, "ωB97M-V": 1.89}, {"member": "AlCl₃", "note": "F* + AlCl₃ → Cl* + AlFCl₂. Al goes to a bridging F that isn't bonded to that Zn atom. The path's last stretch only trades one F for another, and may not be needed. In r²SCAN+rVV10 this path's own products lie 1.2 eV above the saddle. No path was converged up to one of its minima, so a higher saddle may lie there. Other bonds have also changed by the path's end. Another bond has changed by its saddle, so its barrier may be partly another reaction's. It's on the prepared surface, which can rebuild to a lower form. Other bonds changed too, so its value isn't this step's."}], "agreement": {"margin": 0.03, "all methods but RPBE": {"on_each_member's_sign": {"agree": 2, "disagree": 0}, "on_each_pair's_order": {"agree": 1, "disagree": 0}}, "all methods": {"on_each_member's_sign": {"agree": 2, "disagree": 0}, "on_each_pair's_order": {"agree": 0, "disagree": 0, "too_close_to_tell": 1}}, "HSE06-D3(BJ) against r²SCAN+rVV10": {"on_each_member's_sign": {"agree": 2, "disagree": 0}, "on_each_pair's_order": {"agree": 1, "disagree": 0}, "mean_difference": -0.16, "mean_absolute_difference_as_percent_of_the_mean_size": 8.2, "mean_absolute_difference_in_changes_between_members_as_percent_of_their_mean_size": 11.8}, "rev-vdW-DF2 against r²SCAN+rVV10": {"on_each_member's_sign": {"agree": 2, "disagree": 0}, "on_each_pair's_order": {"agree": 1, "disagree": 0}, "mean_difference": -0.45, "mean_absolute_difference_as_percent_of_the_mean_size": 23.1, "mean_absolute_difference_in_changes_between_members_as_percent_of_their_mean_size": 47.1}, "RPBE against r²SCAN+rVV10": {"on_each_member's_sign": {"agree": 2, "disagree": 0}, "on_each_pair's_order": {"agree": 0, "disagree": 0, "too_close_to_tell": 1}, "mean_difference": -1.48, "mean_absolute_difference_as_percent_of_the_mean_size": 76.1, "mean_absolute_difference_in_changes_between_members_as_percent_of_their_mean_size": 117.6}}}, {"quantity": "the saddle's energy from the gas, in eV", "methods_and_checks": ["A model of a step in thermal atomic layer etching. Materials and reagents are varied systematically, so this pair needn't be a known or workable etch. A star marks what is bound to the surface. Each gas is the one written molecule, though some would condense or form dimers, as those of Al and Ga do strongly. Plane-wave PAW DFT on slabs in the DFT code, with no zero-point terms. A learned potential proposed the structures, r²SCAN+rVV10 converged them, and any other method is a single point on those. This sort missed our check against the temperatures at which chlorosilanes begin to exchange Cl for F on fluoride powders, which tests only an order. Over 14 cases, the path's highest point over the free reagent in r²SCAN+rVV10 put 16 of 22 like pairs (73%) in the measured order, where the mark was 75% and chance gives 50%. No other reagent or sort of surface was tested. Si(CH₃)₄, which doesn't react, lay above SiCl₄ on 5 of the 5 fluorides that have both values, where the mark was 5 of 6. No single step's measured barrier was found. RPBE has no dispersion term, so can put a state that dispersion binds, as it does a large adsorbed molecule, far too high. The methods' agreement is therefore also counted without it. A search with twice the effort and another seed led DFT to a highest saddle or a product over 0.1 eV lower in 8 of 28 repeated cases (by up to 1.19 eV), and to another sort of outcome in 3. On bare oxides alone, it found a lower one in 4 of 7. "], "members": [{"member": "AlCl(CH₃)₂", "note": "F* + AlCl(CH₃)₂ → Cl* + AlF(CH₃)₂. Al goes to a bridging F of the same Zn atom. The Al–F bond is already made at the path's start, and its forming may have a barrier. In r²SCAN+rVV10 this path's own products lie 1.3 eV above the saddle. It's on the prepared surface, which can rebuild to a lower form.", "r²SCAN+rVV10": -2.02, "HSE06-D3(BJ)": -1.9, "rev-vdW-DF2": -1.65, "RPBE": -0.45}, {"member": "AlCl₂(CH₃)", "note": "F* + AlCl₂(CH₃) → Cl* + AlFCl(CH₃). Al goes to a bridging F of the same Zn atom. The Al–F bond is already made at the path's start, and its forming may have a barrier. In r²SCAN+rVV10 this path's own products lie 1.2 eV above the saddle. It's on the prepared surface, which can rebuild to a lower form.", "r²SCAN+rVV10": -2.0, "HSE06-D3(BJ)": -1.89, "rev-vdW-DF2": -1.61, "RPBE": -0.42, "ωB97M-V": -1.95}, {"member": "AlCl₃", "note": "F* + AlCl₃ → Cl* + AlFCl₂. Al goes to a bridging F that isn't bonded to that Zn atom. The path's last stretch only trades one F for another, and may not be needed. In r²SCAN+rVV10 this path's own products lie 1.2 eV above the saddle. No path was converged up to one of its minima, so a higher saddle may lie there. Other bonds have also changed by the path's end. Another bond has changed by its saddle, so its barrier may be partly another reaction's. It's on the prepared surface, which can rebuild to a lower form. Its own record lists a doubt.", "r²SCAN+rVV10": -2.01, "HSE06-D3(BJ)": -1.98, "rev-vdW-DF2": -1.67, "RPBE": -0.67, "ωB97M-V": -1.94}], "agreement": {"margin": 0.03, "all methods but RPBE": {"on_each_member's_sign": {"agree": 3, "disagree": 0}, "on_each_pair's_order": {"agree": 0, "disagree": 0, "too_close_to_tell": 3}}, "all methods": {"on_each_member's_sign": {"agree": 3, "disagree": 0}, "on_each_pair's_order": {"agree": 0, "disagree": 0, "too_close_to_tell": 3}}, "HSE06-D3(BJ) against r²SCAN+rVV10": {"on_each_member's_sign": {"agree": 3, "disagree": 0}, "on_each_pair's_order": {"agree": 0, "disagree": 0, "too_close_to_tell": 3}, "mean_difference": 0.0867, "mean_absolute_difference_as_percent_of_the_mean_size": 4.3, "mean_absolute_difference_in_changes_between_members_as_percent_of_their_mean_size": null}, "rev-vdW-DF2 against r²SCAN+rVV10": {"on_each_member's_sign": {"agree": 3, "disagree": 0}, "on_each_pair's_order": {"agree": 0, "disagree": 0, "too_close_to_tell": 3}, "mean_difference": 0.367, "mean_absolute_difference_as_percent_of_the_mean_size": 18.2, "mean_absolute_difference_in_changes_between_members_as_percent_of_their_mean_size": null}, "ωB97M-V against r²SCAN+rVV10": {"on_each_member's_sign": {"agree": 2, "disagree": 0}, "on_each_pair's_order": {"agree": 0, "disagree": 0, "too_close_to_tell": 1}, "mean_difference": 0.06, "mean_absolute_difference_as_percent_of_the_mean_size": 3.0, "mean_absolute_difference_in_changes_between_members_as_percent_of_their_mean_size": null}, "RPBE against r²SCAN+rVV10": {"on_each_member's_sign": {"agree": 3, "disagree": 0}, "on_each_pair's_order": {"agree": 0, "disagree": 0, "too_close_to_tell": 3}, "mean_difference": 1.5, "mean_absolute_difference_as_percent_of_the_mean_size": 74.5, "mean_absolute_difference_in_changes_between_members_as_percent_of_their_mean_size": null}}}, {"quantity": "the adsorption energy, in eV", "methods_and_checks": ["A model of a step in thermal atomic layer etching. Materials and reagents are varied systematically, so this pair needn't be a known or workable etch. A star marks what is bound to the surface. Each gas is the one written molecule, though some would condense or form dimers, as those of Al and Ga do strongly. Plane-wave PAW DFT on slabs in the DFT code, with no zero-point terms. A learned potential proposed the structures, r²SCAN+rVV10 converged them, and any other method is a single point on those. This sort missed our check against the temperatures at which chlorosilanes begin to exchange Cl for F on fluoride powders, which tests only an order. Over 14 cases, the path's highest point over the free reagent in r²SCAN+rVV10 put 16 of 22 like pairs (73%) in the measured order, where the mark was 75% and chance gives 50%. No other reagent or sort of surface was tested. Si(CH₃)₄, which doesn't react, lay above SiCl₄ on 5 of the 5 fluorides that have both values, where the mark was 5 of 6. No single step's measured barrier was found. RPBE has no dispersion term, so can put a state that dispersion binds, as it does a large adsorbed molecule, far too high. The methods' agreement is therefore also counted without it. A search with twice the effort and another seed led DFT to a highest saddle or a product over 0.1 eV lower in 8 of 28 repeated cases (by up to 1.19 eV), and to another sort of outcome in 3. On bare oxides alone, it found a lower one in 4 of 7. "], "members": [{"member": "AlCl(CH₃)₂", "note": "F* + AlCl(CH₃)₂ → Cl* + AlF(CH₃)₂. The gas is bound as an adduct, by its Al to the surface's F. It's on the prepared surface, which can rebuild to a lower form.", "r²SCAN+rVV10": -2.04, "HSE06-D3(BJ)": -1.95, "rev-vdW-DF2": -1.69, "RPBE": -0.59}, {"member": "AlCl₂(CH₃)", "note": "F* + AlCl₂(CH₃) → Cl* + AlFCl(CH₃). The gas is bound as an adduct, by its Al to the surface's F. It's on the prepared surface, which can rebuild to a lower form.", "r²SCAN+rVV10": -2.03, "HSE06-D3(BJ)": -1.95, "rev-vdW-DF2": -1.66, "RPBE": -0.6, "ωB97M-V": -1.96}, {"member": "AlCl₃", "note": "F* + AlCl₃ → Cl* + AlFCl₂. The gas is bound as an adduct, by its Al to the surface's O. A ligand has all but passed to the surface. It's on the prepared surface, which can rebuild to a lower form. Its own record lists a doubt.", "r²SCAN+rVV10": -2.24, "HSE06-D3(BJ)": -2.08, "rev-vdW-DF2": -1.61, "RPBE": -0.04, "ωB97M-V": -2.16}], "agreement": {"margin": 0.03, "all methods but RPBE": {"on_each_member's_sign": {"agree": 3, "disagree": 0}, "on_each_pair's_order": {"agree": 0, "disagree": 2, "too_close_to_tell": 1}}, "all methods": {"on_each_member's_sign": {"agree": 3, "disagree": 0}, "on_each_pair's_order": {"agree": 0, "disagree": 2, "too_close_to_tell": 1}}, "HSE06-D3(BJ) against r²SCAN+rVV10": {"on_each_member's_sign": {"agree": 3, "disagree": 0}, "on_each_pair's_order": {"agree": 2, "disagree": 0, "too_close_to_tell": 1}, "mean_difference": 0.11, "mean_absolute_difference_as_percent_of_the_mean_size": 5.2, "mean_absolute_difference_in_changes_between_members_as_percent_of_their_mean_size": 38.1}, "rev-vdW-DF2 against r²SCAN+rVV10": {"on_each_member's_sign": {"agree": 3, "disagree": 0}, "on_each_pair's_order": {"agree": 0, "disagree": 2, "too_close_to_tell": 1}, "mean_difference": 0.45, "mean_absolute_difference_as_percent_of_the_mean_size": 21.4, "mean_absolute_difference_in_changes_between_members_as_percent_of_their_mean_size": 133.3}, "ωB97M-V against r²SCAN+rVV10": {"on_each_member's_sign": {"agree": 2, "disagree": 0}, "on_each_pair's_order": {"agree": 1, "disagree": 0}, "mean_difference": 0.075, "mean_absolute_difference_as_percent_of_the_mean_size": 3.5, "mean_absolute_difference_in_changes_between_members_as_percent_of_their_mean_size": 4.8}, "RPBE against r²SCAN+rVV10": {"on_each_member's_sign": {"agree": 3, "disagree": 0}, "on_each_pair's_order": {"agree": 0, "disagree": 2, "too_close_to_tell": 1}, "mean_difference": 1.69, "mean_absolute_difference_as_percent_of_the_mean_size": 80.5, "mean_absolute_difference_in_changes_between_members_as_percent_of_their_mean_size": 366.7}}}, {"quantity": "the reaction energy, in eV", "methods_and_checks": ["A model of a step in thermal atomic layer etching. Materials and reagents are varied systematically, so this pair needn't be a known or workable etch. A star marks what is bound to the surface. Each gas is the one written molecule, though some would condense or form dimers, as those of Al and Ga do strongly. Plane-wave PAW DFT on slabs in the DFT code, with no zero-point terms. A learned potential proposed the structures, r²SCAN+rVV10 converged them, and any other method is a single point on those. This sort missed our check against the temperatures at which chlorosilanes begin to exchange Cl for F on fluoride powders, which tests only an order. Over 14 cases, the path's highest point over the free reagent in r²SCAN+rVV10 put 16 of 22 like pairs (73%) in the measured order, where the mark was 75% and chance gives 50%. No other reagent or sort of surface was tested. Si(CH₃)₄, which doesn't react, lay above SiCl₄ on 5 of the 5 fluorides that have both values, where the mark was 5 of 6. No single step's measured barrier was found. RPBE has no dispersion term, so can put a state that dispersion binds, as it does a large adsorbed molecule, far too high. The methods' agreement is therefore also counted without it. A search with twice the effort and another seed led DFT to a highest saddle or a product over 0.1 eV lower in 8 of 28 repeated cases (by up to 1.19 eV), and to another sort of outcome in 3. On bare oxides alone, it found a lower one in 4 of 7. "], "members": [{"member": "AlCl(CH₃)₂", "note": "F* + AlCl(CH₃)₂ → Cl* + AlF(CH₃)₂. It's on the prepared surface, which can rebuild to a lower form.", "r²SCAN+rVV10": -0.76, "HSE06-D3(BJ)": -0.79, "rev-vdW-DF2": -0.77, "RPBE": -0.63}, {"member": "AlCl₂(CH₃)", "note": "F* + AlCl₂(CH₃) → Cl* + AlFCl(CH₃). It's on the prepared surface, which can rebuild to a lower form.", "r²SCAN+rVV10": -0.78, "HSE06-D3(BJ)": -0.81, "rev-vdW-DF2": -0.79, "RPBE": -0.65, "ωB97M-V": -0.77}, {"member": "AlCl₃", "note": "F* + AlCl₃ → Cl* + AlFCl₂. It's on the prepared surface, which can rebuild to a lower form. Its own record lists a doubt.", "r²SCAN+rVV10": -0.77, "HSE06-D3(BJ)": -0.8, "rev-vdW-DF2": -0.77, "RPBE": -0.63, "ωB97M-V": -0.76}], "agreement": {"margin": 0.03, "all methods but RPBE": {"on_each_member's_sign": {"agree": 3, "disagree": 0}, "on_each_pair's_order": {"agree": 0, "disagree": 0, "too_close_to_tell": 3}}, "all methods": {"on_each_member's_sign": {"agree": 3, "disagree": 0}, "on_each_pair's_order": {"agree": 0, "disagree": 0, "too_close_to_tell": 3}}, "HSE06-D3(BJ) against r²SCAN+rVV10": {"on_each_member's_sign": {"agree": 3, "disagree": 0}, "on_each_pair's_order": {"agree": 0, "disagree": 0, "too_close_to_tell": 3}, "mean_difference": -0.03, "mean_absolute_difference_as_percent_of_the_mean_size": 3.9, "mean_absolute_difference_in_changes_between_members_as_percent_of_their_mean_size": null}, "rev-vdW-DF2 against r²SCAN+rVV10": {"on_each_member's_sign": {"agree": 3, "disagree": 0}, "on_each_pair's_order": {"agree": 0, "disagree": 0, "too_close_to_tell": 3}, "mean_difference": -0.00667, "mean_absolute_difference_as_percent_of_the_mean_size": 0.9, "mean_absolute_difference_in_changes_between_members_as_percent_of_their_mean_size": null}, "ωB97M-V against r²SCAN+rVV10": {"on_each_member's_sign": {"agree": 2, "disagree": 0}, "on_each_pair's_order": {"agree": 0, "disagree": 0, "too_close_to_tell": 1}, "mean_difference": 0.01, "mean_absolute_difference_as_percent_of_the_mean_size": 1.3, "mean_absolute_difference_in_changes_between_members_as_percent_of_their_mean_size": null}, "RPBE against r²SCAN+rVV10": {"on_each_member's_sign": {"agree": 3, "disagree": 0}, "on_each_pair's_order": {"agree": 0, "disagree": 0, "too_close_to_tell": 3}, "mean_difference": 0.133, "mean_absolute_difference_as_percent_of_the_mean_size": 17.3, "mean_absolute_difference_in_changes_between_members_as_percent_of_their_mean_size": null}}}]}